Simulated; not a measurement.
{"formula": "C16H20O2P2", "space_group": "P2_1/c", "property": "orbital make-up of the electronic states", "method": {"name": "r²SCAN+rVV10, with Löwdin's projections of the states", "program": "our DFT code", "known_error": "In our tests on 61 crystals, our DFT code and VASP agreed within 0.05 eV on a centre and 1 point on a share nine times in ten, but another choice of orbitals often changes a share by 10 to 60% of itself, and typically moves a centre by 0.1 eV, or by 0.3 for an early metal's d and 0.7 for a metal's p."}, "notes": ["Our DFT code projects the states on free atoms' orbitals, made orthogonal by Löwdin's method, and our own script averages over energy, so counts and shares are approximate.", "A shell's centre is the mean energy of the middle 80% of its filled states, over all its element's atoms, and its marks are the means around their 10% and 90% points. Its count includes its share of the bonds, so a formally empty shell has one too.", "What a shell has below the lowest energy that is counted, as in the 2s bands of N, O and F, is left out, so its count can be short.", "Energies are from the valence-band top, and states are counted down to −12 eV. A shell may have gaps between its marks, so its centre is a mean and needn't be a level. Weight in a distant band can pull a mark far out, and the centre too.", "The shares of the highest filled and the lowest empty state are means over any states that are degenerate with them. Those within 0.3 eV can differ, since a flatter band nearby can outweigh that state.", "The rest of the states lies in shells that aren't named, such as most elements' outer s, or in no orbital, as between the atoms.", "The remaining notes are on the crystal's structure and ground state.", "In a crystal of molecules, the gap in r²SCAN+rVV10 was typically 35 to 45% narrower than by G₀W₀ in our tests."], "structure": {"cell": {"a": 5.423, "b": 7.197, "c": 19.876, "beta": 105.22}, "sites": [["C", "4e", 0.0193, 0.1958, 0.2046], ["C", "4e", 0.0484, 0.0166, 0.8987], ["C", "4e", 0.1435, 0.1105, 0.1511], ["C", "4e", 0.2285, 0.2373, 0.6108], ["C", "4e", 0.3771, -0.0042, 0.1896], ["C", "4e", 0.3724, 0.5233, 0.0524], ["C", "4e", 0.4243, 0.3471, 0.0284], ["C", "4e", 0.451, 0.6815, 0.023], ["H", "4e", 0.0322, 0.5758, 0.5612], ["H", "4e", 0.0393, 0.5861, 0.2651], ["H", "4e", 0.1009, 0.1316, 0.8693], ["H", "4e", 0.1495, 0.7222, 0.8208], ["H", "4e", 0.1543, 0.2145, 0.7408], ["H", "4e", 0.221, 0.5598, 0.4243], ["H", "4e", 0.315, 0.6172, 0.718], ["H", "4e", 0.4168, 0.6793, 0.5392], ["H", "4e", 0.4753, 0.5647, 0.6534], ["H", "4e", 0.5126, 0.0817, 0.2271], ["P", "4e", 0.209, 0.4987, 0.1193], ["O", "4e", 0.3421, 0.2982, 0.5613]], "relaxed_in": "r²SCAN+rVV10", "starting_structure": "a measured one from the Crystallography Open Database"}, "values": {"filled_shells": {"C 2p": {"electrons_per_atom": 2.8, "centre_eV": -5.04, "lower_mark_eV": -9.0, "upper_mark_eV": -2.0}, "H 1s": {"electrons_per_atom": 0.6, "centre_eV": -5.01, "lower_mark_eV": -8.3, "upper_mark_eV": -3.2}, "P 3p": {"electrons_per_atom": 3.0, "centre_eV": -2.24, "lower_mark_eV": -6.2, "upper_mark_eV": -0.5}, "O 2p": {"electrons_per_atom": 4.0, "centre_eV": -6.06, "lower_mark_eV": -9.6, "upper_mark_eV": -2.4}}, "shares_within_0.3_eV_of_the_valence_band_top_percent": {"C 2p": 55, "P 3p": 35, "O 2p": 8, "H 1s": 1, "the rest": 2}, "shares_within_0.3_eV_of_the_conduction_band_bottom_percent": {"C 2p": 72, "P 3p": 15, "O 2p": 6, "H 1s": 1, "the rest": 6}, "shares_of_the_highest_filled_state_percent": {"C 2p": 55, "P 3p": 35, "O 2p": 8, "the rest": 2}, "shares_of_the_lowest_empty_state_percent": {"C 2p": 71, "P 3p": 14, "O 2p": 6, "H 1s": 2, "the rest": 7}}, "ground_state": {"method": "r²SCAN+rVV10", "program": "our DFT code", "energy_above_hull_meV_per_atom": 187, "magnetic_order": "none"}, "run_times": {"this_property": ["Our DFT code, r²SCAN+rVV10 single point with density of states (80 atoms, 60 k-points, 240-point k-mesh for the density of states): 4.3 min on 16 vCPUs (Intel Xeon)."]}}